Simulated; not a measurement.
{"formula": "Ce3AlS6", "space_group": "Cmc2_1", "property": "magnetic ordering temperature, exchange couplings and magnons", "method": {"name": "r²SCAN fit to collinear orders' energies, with a classical Monte Carlo", "program": "The DFT code and UppASD 6.0.2", "known_error": "Our tests had too few crystals with such spins to give its error."}, "notes": ["These values belong to the calculated collinear order, which may well not be the real one, and another order would have others.", "The Curie–Weiss temperature is much rougher than an ordering temperature, and can have the wrong sign where couplings compete.", "With the same couplings, quantum spins S would have mean-field and Curie–Weiss temperatures (S + 1)/S times as large as these classical ones.", "An element's sites are numbered as they come in the structure.", "The remaining notes are on the crystal's structure and ground state.", "r²SCAN leaves the 4f electron of trivalent Ce at the Fermi level, which can make an insulator a metal. A partly filled 4f shell has several states in r²SCAN, and a calculation can end in one that is up to 0.1 eV per atom above the lowest.", "Beside the open 4f shell of trivalent Ce, Eu or Yb, the gap in r²SCAN usually opens at the 4f levels, and was 4 to 8 times too narrow in our tests on five oxides.", "r²SCAN can choose the wrong magnetic order, or give one to a crystal that really has none."], "caution": "Some of these results are doubtful; see the notes after them.", "structure": {"cell": {"a": 11.071, "b": 13.804, "c": 6.659}, "sites": [["Ce", "4a", 0, 0.1038, 0], ["Ce", "8b", 0.1855, 0.398, 0.068], ["Al", "4a", 0, 0.3031, 0.6164], ["S", "4a", 0, 0.2846, 0.2798], ["S", "4a", 0, 0.4565, 0.7438], ["S", "8b", 0.161, 0.0223, 0.2847], ["S", "8b", 0.1598, 0.2374, 0.7765]], "relaxed_in": "r²SCAN", "starting_structure": "a calculated one from the Alexandria database"}, "values": {"curie_temperature_K": null}, "ground_state": {"method": "r²SCAN", "program": "dft", "energy_above_hull_meV_per_atom": 0, "magnetic_order": "ferromagnetic", "kind_of_order_is_decided_in_this_method": false}, "notes_on_the_results": {"notes": ["Those differ slightly, which adds to the error of any difference between the runs, and can by itself fail a check.", "The fit is too poor for any of the figures below to be given as a value. Such a misfit comes from couplings of more than two spins, from orbitals that are filled differently in different orders, or from longer couplings than could be fitted.", "The couplings are from the energies of collinear orders, with the relaxed crystal held. 51 runs were made, in cells of up to 40 atoms, of which 18 are left out, for moments that changed their sizes or directions. The k-meshes have 24 to 48 points.", "They are fitted to E = −Σ J e·e over pairs of unit vectors, so a positive J favours parallel spins. There are 7 couplings, out to 5.1 Å, which take in those of longer bonds. Of the couplings, 6 are too small to tell from none, and taken as none. The fit misses the energies by 4.5 meV per spin, where those energies span 28 meV per spin. The spins are Ce1 1.0 and Ce2 1.0 μB, by the orders' net moments. Spin–orbit coupling is left out, and the functional describes the f moments of Ce badly, so what follows may be far from the truth.", "The chief couplings in meV, each with the first atom's number of such neighbours: Ce1–Ce2 +6.31 (2 at 4.52 Å).", "All of one atom's couplings add up to: Ce1 +12.6, Ce2 +6.31 meV.", "In the model this order is stable against every small turn, so no spiral, canting or other order lies lower.", "In a classical Monte Carlo (UppASD) it is disordered even at a twenty-fifth of the 35 K of mean field, so no ordering temperature or magnons are given. Its couplings of over a twentieth of the strongest join the spins only into small groups. The Curie–Weiss temperature is +33 K for these classical spins.", "The remaining notes are on the crystal's structure and ground state.", "The magnetic order is undecided, since the lowest states are too close to rank with confidence."]}, "run_times": {"this_property": ["r²SCAN single point, 39 runs (spin-polarised): from 3.7 min (20 atoms, 48 k-points) to 92 min (40 atoms, 24 k-points) on 16 vCPUs, summing to 22 h.", "r²SCAN single point, with its SCF unconverged, 7 runs (spin-polarised): from 2.8 min (20 atoms, 48 k-points) to 44 min (40 atoms, 24 k-points) on 16 vCPUs, summing to 2.0 h.", "r²SCAN single point, 12 runs (spin-polarised): from 68 s (20 atoms, 48 k-points) to 4.0 min (40 atoms, 24 k-points) on 16 vCPUs, summing to 26 min.", "r²SCAN single point, stopped by an error (40 atoms, 24 k-points, spin-polarised): 80 min on 16 vCPUs (Intel Xeon).", "UppASD, classical Heisenberg Monte Carlo temperature scan with the model's ground state and spin waves (6 spins and 4 couplings per cell, supercells of some thousands of spins): 8 s on 16 vCPUs (AMD EPYC).", "Together these used 419 vCPU-hours."]}}